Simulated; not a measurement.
{"formula": "Pu3TeBr7", "space_group": "P3m1", "property": "effective masses", "method": {"name": "r²SCAN+rVV10 without spin–orbit coupling or phonons, as the bare bands' conductivity masses, averaged over each edge's carriers at 300 K", "program": "The DFT code and BoltzTraP2 26.3.1"}, "notes": ["A carrier's mass is the harmonic mean over directions.", "The distance to the next band is the least at one k-point, among the states within 0.1 eV of the edge.", "A density-of-states mass is that of one band with both spins which would hold as many carriers.", "The moments are held in their order, which a real crystal may have lost at 300 K. Another order, even of nearly the same energy, can halve or double a heavy mass.", "Values are capped at 50 mₑ. A heavier mass is only rough, and the interpolation's noise can make it far too light.", "In reality an actinide's 5f bands are much changed by spin–orbit coupling and by correlation, which are left out, so the figures for any edge that is made of them are only a rough guide.", "The remaining notes are on the crystal's structure and ground state.", "A partly filled 5f shell has several states in r²SCAN, and a calculation can end in one that is up to 0.1 eV per atom above the lowest, with another gap and another ranking of the magnetic orders.", "r²SCAN puts the filled 5f levels of plutonium too high and the empty ones too low, so the real gap may be much wider than r²SCAN's, as it was by 1.5 to 2 eV in our tests of three dioxides.", "With spin–orbit coupling a gap in r²SCAN+rVV10 is usually too narrow, so it needn't be nearer the real one than the gap without.", "r²SCAN+rVV10 can choose the wrong magnetic order, or give one to a crystal that really has none."], "caution": "Some of these results are doubtful; see the notes after them.", "structure": {"cell": {"a": 8.585, "c": 6.415}, "sites": [["Pu", "3d", 0.1642, 0.8358, 0], ["Te", "1a", 0, 0, 0.2818], ["Br", "1b", "1/3", "2/3", 0.7416], ["Br", "3d", 0.4906, 0.5094, 0.2406], ["Br", "3d", 0.8358, 0.1642, 0.7625]], "relaxed_in": "r²SCAN+rVV10", "starting_structure": "a calculated one from the Alexandria database"}, "values": {"electron_mass_mₑ": 23, "electron_masses_by_direction_mₑ": {"in the ab plane": 18, "along c": 46}, "electron_density_of_states_mass_mₑ": 13, "effective_density_of_conduction_states_at_300_K_per_cm3": 1.1e+21, "conduction_bottom_at": "H", "distance_to_the_next_conduction_band_of_its_spin_eV": 0.0, "distance_to_the_conduction_bottom_of_the_other_spin_eV": 1.67, "hole_mass_mₑ": "over 50", "hole_masses_by_direction_mₑ": {"in the ab plane": "over 50", "along c": "over 50"}, "hole_density_of_states_mass_mₑ": 11, "effective_density_of_valence_states_at_300_K_per_cm3": 9.3e+20, "valence_top_at": "A", "distance_to_the_next_valence_band_of_its_spin_eV": 0.0, "distance_to_the_valence_top_of_the_other_spin_eV": 0.87}, "ground_state": {"method": "r²SCAN+rVV10", "program": "dft", "energy_above_hull_meV_per_atom": 79, "magnetic_order": "ferromagnetic", "kind_of_order_is_decided_in_this_method": false}, "notes_on_the_results": {"notes": ["Holes, whose edge lies at A: 60 mₑ in the ab plane and 110 along c, with a harmonic mean of 72. Their density-of-states mass, that of one band with both spins which would hold as many carriers as all their valleys do, is 11.1 mₑ. At the edge's own wavevector, the next band of its spin lies 0.04 eV lower. Among the states within 0.1 eV of the edge, that vertical distance falls to zero. The other spin's edge lies about 0.87 eV lower.", "The gap of these bands, 0.88 eV, is well under HSE06's, 2.61, so their edges may be other states than the real ones, or have other shapes.", "A check of the slopes at some points suggests that the interpolation makes the holes about 10% too heavy.", "The remaining notes are on the crystal's structure and ground state.", "The ground state's moments on plutonium are the spins alone, without the orbital moments that spin–orbit coupling brings. The real moments on plutonium, and their order, may be quite different, or they may vanish.", "The magnetic order is undecided, since the lowest states are too close to rank with confidence.", "The gap depends on the order: in r²SCAN+rVV10 and on the same k-points, another state, with opposed spins and no net moment, has a gap that is 0.06 eV wider."], "on_the_method": {"known_error": "We have no test on magnets or on bands as narrow as its electrons' and holes', whose masses depend strongly on the functional, and whose real carriers often hop as small polarons."}}, "run_times": {"this_property": ["r²SCAN+rVV10 single point with band energies, 4 runs (11 atoms, 150 k-points, spin-polarised): from 56 s (bands at 26 k-points) to 6.5 min (bands at 320 k-points) on 16 vCPUs, summing to 16 min.", "BoltzTraP2, band interpolation and Boltzmann transport (11 atoms, 15 bands, 73 irreducible k-points): 6 s on 4 vCPUs (Intel Xeon).", "Together these used 4.2 vCPU-hours."]}}